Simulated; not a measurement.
{"formula": "Sr2NdBiO6", "space_group": "P2_1/c", "property": "infrared spectrum", "method": {"name": "r²SCAN, from the harmonic vibrations at Γ and the Born charges", "program": "our DFT code", "known_error": "In our tests of r²SCAN on 200 measured infrared and Raman lines of 41 crystals, half of the frequencies were within 1.6% and nine in ten within 7%, soft ones worst, but no intensity was compared with a measurement; none of those tests used our PAW files with 4f in the core."}, "notes": ["By symmetry, the optical modes are 12Ag + 12Bg, seen in Raman spectra alone; and 17Au + 16Bu, seen in infrared spectra alone.", "Only a few kinds of bond are examined in naming a mode's motion, so it may also stretch others.", "The lines are at their harmonic, transverse frequencies. Stability away from Γ wasn't calculated. Intensities are areas, averaged over directions and for a mole of the formula as it's written. A relative one has the largest as 100, and is null where symmetry forbids the line. Brackets give the direction of the field that is absorbed. Only the main shares of the kinetic energy are given.", "The values leave out spin–orbit coupling.", "The remaining notes are on the crystal's structure and ground state.", "Nd is calculated as trivalent, with its 4f electrons held in the core, so their moment and levels are left out. Its PAW file is pslibrary's, regenerated with an added f projector that was set by agreement with VASP.", "The gap in r²SCAN is usually too narrow, but the 4f levels that are left out, above all Pr's and Tb's, can really lie inside a wide gap, and make the real one narrower still.", "The ground state's values with spin–orbit coupling are our DFT code's without it, plus the changes that VASP finds in r²SCAN, since our DFT code can't add it with our PAW files that hold 4f electrons in the core."], "caution": "Some of these results are doubtful; see the notes after them.", "structure": {"cell": {"a": 5.962, "b": 6.133, "c": 10.38, "beta": 124.77}, "sites": [["Sr", "4e", 0.263, 0.048, 0.7495], ["Nd", "2a", 0, 0, 0], ["Bi", "2d", 0.5, 0, 0.5], ["O", "4e", 0.1618, 0.0416, 0.2649], ["O", "4e", 0.2677, 0.6911, 0.0518], ["O", "4e", 0.3722, 0.217, 0.0583]], "relaxed_in": "r²SCAN", "starting_structure": "a measured one from the Crystallography Open Database"}, "values": {"infrared_active_lines": 33, "strongest_line_cm-1": 264, "its_intensity_km_per_mol": 1015, "total_intensity_km_per_mol": 7940, "highest_polar_longitudinal_frequency_cm-1": 626, "lines": [{"frequency_cm-1": 72, "symmetry": "Au (∥ b)", "relative_intensity": 0, "raman_active": false, "kinetic_energy": "Bi 37%, Sr 24%, Nd 20%"}, {"frequency_cm-1": 77, "symmetry": "Bu (⊥ b)", "relative_intensity": 12, "raman_active": false, "kinetic_energy": "Bi 39%, O 28%, Nd 25%"}, {"frequency_cm-1": 89, "symmetry": "Au (∥ b)", "relative_intensity": 3, "raman_active": false, "kinetic_energy": "Sr 51%, Nd 31%"}, {"frequency_cm-1": 93, "symmetry": "Bu (⊥ b)", "relative_intensity": 3, "raman_active": false, "kinetic_energy": "Sr 57%, Nd 27%"}, {"frequency_cm-1": 102, "symmetry": "Ag", "relative_intensity": null, "raman_active": true, "kinetic_energy": "Sr 86%"}, {"frequency_cm-1": 103, "symmetry": "Au (∥ b)", "relative_intensity": 0, "raman_active": false, "kinetic_energy": "Bi 46%, Nd 34%"}, {"frequency_cm-1": 107, "symmetry": "Ag", "relative_intensity": null, "raman_active": true, "kinetic_energy": "Sr 53%, O 47%"}, {"frequency_cm-1": 111, "symmetry": "Bg", "relative_intensity": null, "raman_active": true, "kinetic_energy": "Sr 77%, O 23%"}, {"frequency_cm-1": 112, "symmetry": "Au (∥ b)", "relative_intensity": 0, "raman_active": false, "kinetic_energy": "Sr 63%, Bi 18%, Nd 17%"}, {"frequency_cm-1": 113, "symmetry": "Bu (⊥ b)", "relative_intensity": 18, "raman_active": false, "kinetic_energy": "Sr 52%, Bi 25%"}, {"frequency_cm-1": 118, "symmetry": "Ag", "relative_intensity": null, "raman_active": true, "kinetic_energy": "Sr 94%"}, {"frequency_cm-1": 125, "symmetry": "Bg", "relative_intensity": null, "raman_active": true, "kinetic_energy": "Sr 78%, O 22%"}, {"frequency_cm-1": 134, "symmetry": "Bu (⊥ b)", "relative_intensity": 18, "raman_active": false, "kinetic_energy": "Sr 57%, O 18%, Bi 18%"}, {"frequency_cm-1": 141, "symmetry": "Au (∥ b)", "relative_intensity": 17, "raman_active": false, "kinetic_energy": "Sr 41%, Bi 23%, Nd 19%"}, {"frequency_cm-1": 143, "symmetry": "Bg", "relative_intensity": null, "raman_active": true, "kinetic_energy": "Sr 93%"}, {"frequency_cm-1": 147, "symmetry": "Au (∥ b)", "relative_intensity": 1, "raman_active": false, "kinetic_energy": "Nd 38%, Sr 29%, Bi 24%"}, {"frequency_cm-1": 158, "symmetry": "Bg", "relative_intensity": null, "raman_active": true, "kinetic_energy": "O 67%, Sr 33%"}, {"frequency_cm-1": 161, "symmetry": "Bu (⊥ b)", "relative_intensity": 29, "raman_active": false, "kinetic_energy": "Nd 64%, Bi 18%"}, {"frequency_cm-1": 168, "symmetry": "Bu (⊥ b)", "relative_intensity": 32, "raman_active": false, "kinetic_energy": "Nd 67%, O 16%"}, {"frequency_cm-1": 176, "symmetry": "Au (∥ b)", "relative_intensity": 17, "raman_active": false, "kinetic_energy": "Nd 61%, Bi 24%"}, {"frequency_cm-1": 177, "symmetry": "Au (∥ b)", "relative_intensity": 0, "raman_active": false, "kinetic_energy": "O 71%, Nd 16%"}, {"frequency_cm-1": 181, "symmetry": "Ag", "relative_intensity": null, "raman_active": true, "kinetic_energy": "O 52%, Sr 48%"}, {"frequency_cm-1": 193, "symmetry": "Bu (⊥ b)", "relative_intensity": 4, "raman_active": false, "kinetic_energy": "Sr 37%, Nd 30%, O 20%"}, {"frequency_cm-1": 195, "symmetry": "Bg", "relative_intensity": null, "raman_active": true, "kinetic_energy": "O 95%"}, {"frequency_cm-1": 207, "symmetry": "Ag", "relative_intensity": null, "raman_active": true, "kinetic_energy": "O 86%"}, {"frequency_cm-1": 208, "symmetry": "Au (∥ b)", "relative_intensity": 1, "raman_active": false, "kinetic_energy": "O 50%, Sr 18%, Nd 16%"}, {"frequency_cm-1": 224, "symmetry": "Bu (⊥ b)", "relative_intensity": 13, "raman_active": false, "kinetic_energy": "O 64%, Bi 27%"}, {"frequency_cm-1": 225, "symmetry": "Bu (⊥ b)", "relative_intensity": 17, "raman_active": false, "kinetic_energy": "O 64%, Bi 24%"}, {"frequency_cm-1": 229, "symmetry": "Au (∥ b)", "relative_intensity": 4, "raman_active": false, "kinetic_energy": "O 74%"}, {"frequency_cm-1": 257, "symmetry": "Bg", "relative_intensity": null, "raman_active": true, "kinetic_energy": "O 91%"}, {"frequency_cm-1": 263, "symmetry": "Ag", "relative_intensity": null, "raman_active": true, "kinetic_energy": "O 97%"}, {"frequency_cm-1": 264, "symmetry": "Au (∥ b)", "relative_intensity": 100, "raman_active": false, "kinetic_energy": "O 66%, Bi 28%"}, {"frequency_cm-1": 283, "symmetry": "Au (∥ b)", "relative_intensity": 6, "raman_active": false, "kinetic_energy": "O 89%"}, {"frequency_cm-1": 288, "symmetry": "Bu (⊥ b)", "relative_intensity": 21, "raman_active": false, "kinetic_energy": "O 74%"}, {"frequency_cm-1": 303, "symmetry": "Bu (⊥ b)", "relative_intensity": 78, "raman_active": false, "kinetic_energy": "O 83%"}, {"frequency_cm-1": 311, "symmetry": "Ag", "relative_intensity": null, "raman_active": true, "kinetic_energy": "O 98%"}, {"frequency_cm-1": 318, "symmetry": "Bu (⊥ b)", "relative_intensity": 84, "raman_active": false, "kinetic_energy": "O 85%"}, {"frequency_cm-1": 326, "symmetry": "Bg", "relative_intensity": null, "raman_active": true, "kinetic_energy": "O 97%"}, {"frequency_cm-1": 337, "symmetry": "Au (∥ b)", "relative_intensity": 5, "raman_active": false, "kinetic_energy": "O 84%"}, {"frequency_cm-1": 345, "symmetry": "Bu (⊥ b)", "relative_intensity": 0, "raman_active": false, "kinetic_energy": "O 93%"}, {"frequency_cm-1": 363, "symmetry": "Bg", "relative_intensity": null, "raman_active": true, "kinetic_energy": "O 99%"}, {"frequency_cm-1": 365, "symmetry": "Ag", "relative_intensity": null, "raman_active": true, "kinetic_energy": "O 100%"}, {"frequency_cm-1": 368, "symmetry": "Ag", "relative_intensity": null, "raman_active": true, "kinetic_energy": "O 100%"}, {"frequency_cm-1": 403, "symmetry": "Bg", "relative_intensity": null, "raman_active": true, "kinetic_energy": "O 100%"}, {"frequency_cm-1": 403, "symmetry": "Au (∥ b)", "relative_intensity": 4, "raman_active": false, "kinetic_energy": "O 88%"}, {"frequency_cm-1": 495, "symmetry": "Au (∥ b)", "relative_intensity": 9, "raman_active": false, "kinetic_energy": "O 95%", "motion": "stretches Bi–O"}, {"frequency_cm-1": 495, "symmetry": "Ag", "relative_intensity": null, "raman_active": true, "kinetic_energy": "O 100%", "motion": "stretches Bi–O"}, {"frequency_cm-1": 498, "symmetry": "Bu (⊥ b)", "relative_intensity": 43, "raman_active": false, "kinetic_energy": "O 97%", "motion": "stretches Bi–O"}, {"frequency_cm-1": 505, "symmetry": "Au (∥ b)", "relative_intensity": 79, "raman_active": false, "kinetic_energy": "O 97%", "motion": "stretches Bi–O"}, {"frequency_cm-1": 507, "symmetry": "Bg", "relative_intensity": null, "raman_active": true, "kinetic_energy": "O 100%", "motion": "stretches Bi–O"}, {"frequency_cm-1": 507, "symmetry": "Ag", "relative_intensity": null, "raman_active": true, "kinetic_energy": "O 100%", "motion": "stretches Bi–O"}, {"frequency_cm-1": 507, "symmetry": "Bu (⊥ b)", "relative_intensity": 57, "raman_active": false, "kinetic_energy": "O 96%", "motion": "stretches Bi–O"}, {"frequency_cm-1": 521, "symmetry": "Au (∥ b)", "relative_intensity": 21, "raman_active": false, "kinetic_energy": "O 96%", "motion": "stretches Bi–O"}, {"frequency_cm-1": 525, "symmetry": "Bu (⊥ b)", "relative_intensity": 80, "raman_active": false, "kinetic_energy": "O 96%", "motion": "stretches Bi–O"}, {"frequency_cm-1": 615, "symmetry": "Bg", "relative_intensity": null, "raman_active": true, "kinetic_energy": "O 99%", "motion": "stretches Bi–O"}, {"frequency_cm-1": 642, "symmetry": "Bg", "relative_intensity": null, "raman_active": true, "kinetic_energy": "O 100%", "motion": "stretches Bi–O"}, {"frequency_cm-1": 644, "symmetry": "Ag", "relative_intensity": null, "raman_active": true, "kinetic_energy": "O 100%", "motion": "stretches Bi–O"}]}, "ground_state": {"method": "r²SCAN", "program": "our DFT code", "energy_above_hull_meV_per_atom": 0, "magnetic_order_without_4f_moments": "none"}, "notes_on_the_results": {"notes": ["The second strongest line, at 318 cm⁻¹, is 84% as strong as the strongest, so a small error could make them change places.", "The Born charges, as means over directions and each element's atoms, are 2.45 for Sr, 4.50 for Nd, 4.86 for Bi and −2.38 for O. A line's dipole needn't follow from the mean Born charges, since their principal values run from −3.44 to −1.71 for O.", "The remaining notes are on the crystal's structure and ground state.", "Learned potentials relaxed some other structures of this formula and put them higher, and DFT didn't calculate them, so one may still be lower."]}, "run_times": {"this_property": ["Our DFT code, r²SCAN DFPT Γ-point phonons, permittivity and Born charges with their ground state (20 atoms, 60 k-points, 144-point k-mesh for the field's response in a reduced basis): 17 min on 16 vCPUs (AMD EPYC)."]}}